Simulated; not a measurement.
{"formula": "Rb2CO3", "space_group": "P2_1/c", "property": "dielectric response", "method": {"name": "r²SCAN perturbation theory, at 0 K", "program": "dft", "known_error": "In our tests against measurements, in r²SCAN, electronic permittivities of main-group and closed-shell compounds were typically 4% too high (65 crystals), and static ones under 20 were 4% off (85, mostly measured at room temperature)."}, "notes": ["The indices and the reflectance, at normal incidence, hold well below the gap and above the vibrations, and the polarisability is by Clausius and Mossotti's relation. A single permittivity is a mean over directions, and the single index and the reflectance follow from the mean electronic permittivity. The principal indices are listed lowest first, and the birefringence is their spread.", "Tensors have x along a and y in the plane of a and b, and a Born tensor is that of the atom at its site's listed position, with a row for each direction of the field. An element's sites are numbered in the structure's order.", "The listed frequencies are harmonic, at Γ and transverse, with each degenerate set given once. Stability away from Γ wasn't calculated.", "The remaining notes are on the crystal's structure and ground state.", "The gap in r²SCAN is typically 20 to 30% too narrow, by our tests."], "structure": {"cell": {"a": 5.866, "b": 10.044, "c": 7.399, "beta": 98.32}, "sites": [["Rb", "4e", 0.2371, 0.2258, 0.474], ["Rb", "4e", 0.2596, 0.5824, 0.3102], ["C", "4e", 0.2521, 0.5823, 0.7401], ["O", "4e", 0.089, 0.6332, 0.8177], ["O", "4e", 0.2379, 0.0397, 0.1826], ["O", "4e", 0.4301, 0.6528, 0.7164]], "relaxed_in": "r²SCAN", "starting_structure": "a measured one from the Crystallography Open Database"}, "values": {"static_permittivity": 6.39, "electronic_permittivity": 2.34, "ionic_permittivity": 4.05, "refractive_index": 1.53, "principal_refractive_indices": [1.464, 1.555, 1.567], "birefringence": 0.103, "reflectance_below_the_gap": 0.044, "electronic_polarisability_Å3_per_formula_unit": 7.95, "static_permittivity_tensor": [[6.17, 0, 0.43], [0, 6.14, 0], [0.43, 0, 6.87]], "electronic_permittivity_tensor": [[2.42, 0, -0.09], [0, 2.42, 0], [-0.09, 0, 2.18]], "born_charges_e": [{"site": "Rb1", "mean": 1.29, "tensor": [[1.29, 0.06, -0.04], [0.06, 1.29, 0.03], [-0.06, 0.04, 1.3]]}, {"site": "Rb2", "mean": 1.19, "tensor": [[1.25, 0, 0.01], [0.01, 1.22, -0.03], [0.03, -0.08, 1.1]]}, {"site": "C", "mean": 2.03, "tensor": [[2.72, 0.25, -0.92], [0.26, 2.72, 0.81], [-0.87, 0.72, 0.64]]}, {"site": "O1", "mean": -1.5, "tensor": [[-2.02, 0.42, 0.61], [0.41, -1.35, -0.36], [0.55, -0.3, -1.12]]}, {"site": "O2", "mean": -1.51, "tensor": [[-1.17, 0.02, 0.11], [0.05, -2.35, 0.45], [0.11, 0.39, -1.02]]}, {"site": "O3", "mean": -1.5, "tensor": [[-2.07, -0.61, 0.23], [-0.6, -1.52, -0.05], [0.24, -0.01, -0.91]]}], "infrared_active_frequencies_cm-1": [52, 54, 65, 73, 76, 95, 97, 98, 103, 107, 125, 135, 135, 138, 145, 146, 149, 159, 163, 172, 186, 679, 682, 687, 687, 869, 869, 1063, 1063, 1388, 1400, 1407, 1465], "permittivity_that_each_adds": [0.01, 0.25, 0.0, 0.0, 0.21, 0.14, 0.31, 0.05, 0.01, 0.16, 0.0, 0.47, 0.06, 0.47, 0.13, 0.32, 0.4, 0.66, 0.04, 0.11, 0.01, 0.0, 0.0, 0.0, 0.0, 0.0, 0.01, 0.0, 0.0, 0.09, 0.11, 0.01, 0.01], "other_optical_frequencies_cm-1": [49, 53, 56, 67, 70, 74, 76, 78, 84, 86, 95, 107, 109, 117, 131, 138, 140, 149, 153, 160, 162, 167, 170, 179, 679, 681, 687, 689, 871, 871, 1063, 1063, 1393, 1403, 1411, 1421], "highest_polar_longitudinal_frequency_cm-1": 1493}, "measured": ["Measured: static permittivity 4.87 (298 K, at 5 kHz).", "Measured: static permittivity 6.7 (292 K, at 0.167 MHz)."], "ground_state": {"method": "r²SCAN", "program": "dft", "energy_above_hull_meV_per_atom": 0, "magnetic_order": "none"}, "notes_on_the_results": {"notes": ["Of the 4.05 that the ions add to the mean permittivity, 0.66 comes from the vibration at 159 cm⁻¹ (kinetic energy 70% O, 20% Rb and 11% C), 0.47 from that at 138 cm⁻¹ (72% O and 20% Rb) and 0.47 from that at 135 cm⁻¹ (77% O, 13% Rb and 11% C). The lowest vibration that adds 0.1 or more is at 54 cm⁻¹ (70% Rb and 28% O), and adds 0.25. The polar vibrations' mean frequency, weighted by what each adds and taken over inverse squares, is 112 cm⁻¹.", "The lowest optical vibration's kinetic energy is 74% Rb and 23% O, and the highest one's 71% C and 29% O.", "The structure's symmetry forbids piezoelectricity."]}, "run_times": {"this_property": ["r²SCAN DFPT Γ-point phonons, permittivity and Born charges with their ground state (24 atoms, 24 k-points, further k-points of its own for the field's response): 47 s on 16 vCPUs (AMD EPYC)."]}}